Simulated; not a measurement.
{"material": "GeBi₂Te₄ on SnS₂", "family": "stacked monolayers of unlike semiconductors", "design": {"first": "SnS2", "second": "GeBi2Te4"}, "what": "The band offsets of one monolayer on another. The barrier for an electron is the second sheet's conduction edge less the first's, and for a hole the first's valence edge less the second's. Where a sheet's two faces are of different elements, the one named last faces the other sheet. A polar sheet's free structure may be given either way up. No sheet's stability was tested. Structures are Cartesian, in Å.", "method": "The programs are VASP 6.6.1 (our patched build r9) and our DFT code, both without spin polarisation. Each free sheet is relaxed in r²SCAN+rVV10 in VASP, within its structure type, after a rough relaxation in PBEsol. Its band edges against the vacuum are from HSE06 in VASP, plus a shift by spin–orbit coupling. Its r²SCAN edges, which are given for comparison, are also VASP's, without the coupling. For SnS₂, the spin–orbit shift is from r²SCAN in VASP. For GeBi₂Te₄, the spin–orbit shift is the difference between HSE06's bands with and without the coupling, in our DFT code. That sheet's bands are then interpolated onto a finer k-mesh, with the help of r²SCAN's bands with the coupling, also from our DFT code. A slightly strained common cell gives the spacing, the binding and the dipole that joining makes, which is added to the offsets. The stack is relaxed in r²SCAN+rVV10 in VASP, with no dipole correction. Its binding and dipole are from single points in r²SCAN+rVV10 in our DFT code, with a dipole correction and without spin–orbit coupling. The common cell stands for a twisted or incommensurate stack, on which the spacing and binding depend. The sheets' mixing of states and screening of each other are left out, as are excitons, and an alloy is one ordered cell. The check against measurements used only VASP, with spin–orbit shifts from r²SCAN, so the steps in our DFT code are untested against measurement.", "check_against_measurements": {"summary": "No barrier for electrons was scored against a measurement in this family. Five between dichalcogenides of Mo, W or Pt were missed by 0.07 eV on average (Baranowski 2017, Li 2021, Catanzaro 2023, Zhao 2024, Zhang 2025). The one that was found for another sheet, from MoS₂ into BN, is converted from two measurements for holes that disagree (Xing 2020, Huberich 2026), and the calculation is 1.3 eV under their mean. The barrier for holes failed its check, mostly through doubtful measurements that it missed by up to 2.8 eV, as from WSe₂ into SnS₂ (Zribi 2019). It was 0.4 to 0.5 eV too small into BN from three dichalcogenides (Ulstrup 2019, Sushko 2020, Magorrian 2022), and 0.4 too large from MoSe₂ into PbI₂ (Xiao 2020). From WS₂ into GaS it is 0.97 eV, against 0.58 for stoichiometric GaS and 0.92 for a sulphur-poor film (Lu 2021). The least change below is a guess from those misses. No binding energy was checked.", "properties": {"barrier for electrons": {"bar": "unchecked", "least_change_taken_as_resolved": "0.6 eV"}}, "failed": {"barrier for holes": "an error in a change of 1.12 eV, against a bar of 0.35 and 1.07 for predicting no change, mostly through three doubtful measurements among nine"}}, "caution": "Some of these results are doubtful; see the notes after them.", "first": {"name": "SnS2", "formula": "SnS2", "structure_type": "octahedra, like CdI₂", "edges_against_the_facing_vacuum_eV": {"r2SCAN": {"valence": -7.094, "conduction": -5.125}, "HSE06": {"valence": -7.396, "conduction": -4.936}, "HSE06_with_spin_orbit_shift": {"valence": -7.391, "conduction": -4.934}}, "edges_in_this_cell's_zone": ["0.28 Å⁻¹ from Γ", "M"], "gap_eV": 2.457, "least_direct_gap_eV": 2.74, "vacuum_rise_from_far_to_facing_side_eV": 0.0, "before_relaxing": {"symbols": ["S", "Sn", "S"], "cell": [[3.4892, 0.0, 0.0], [-1.7446, 3.021736, 0.0], [0.0, 0.0, 16.753491]], "positions": [[-0.0, 2.014491, 7.0], [0.0, 0.0, 8.376745], [1.7446, 1.007245, 9.753491]]}, "relaxed": {"symbols": ["S", "Sn", "S"], "cell": [[3.656027, 0.0, 0.0], [-1.828014, 3.166213, 0.0], [0.0, 0.0, 16.933342]], "positions": [[-0.0, 2.110808, 7.0], [-0.0, 0.0, 8.466671], [1.828014, 1.055404, 9.933342]]}}, "second": {"name": "GeBi2Te4", "formula": "GeBi2Te4", "structure_type": "seven planes, like GeBi₂Te₄", "edges_against_the_facing_vacuum_eV": {"r2SCAN": {"valence": -5.325, "conduction": -4.1}, "HSE06": {"valence": -5.469, "conduction": -4.064}, "HSE06_with_spin_orbit_shift": {"valence": -5.32, "conduction": -4.788}}, "edges_in_this_cell's_zone": ["0.39 Å⁻¹ from Γ", "Γ"], "gap_eV": 0.532, "least_direct_gap_eV": 0.641, "vacuum_rise_from_far_to_facing_side_eV": -0.0, "before_relaxing": {"symbols": ["Ge", "Te", "Te", "Bi", "Bi", "Te", "Te"], "cell": [[4.359044, 0.0, 0.0], [-2.179522, 3.775043, 0.0], [0.0, 0.0, 25.003277]], "positions": [[0.0, -0.0, 12.501639], [0.0, 2.516695, 10.839221], [2.179522, 1.258348, 14.164056], [2.179522, 1.258348, 8.738239], [0.0, 2.516695, 16.265038], [0.0, -0.0, 7.0], [0.0, -0.0, 18.003277]]}, "relaxed": {"symbols": ["Ge", "Te", "Te", "Bi", "Bi", "Te", "Te"], "cell": [[4.322099, 0.0, 0.0], [-2.161049, 3.743047, 0.0], [0.0, 0.0, 25.002492]], "positions": [[0.0, 0.0, 12.501247], [0.0, 2.495365, 10.846058], [2.161049, 1.247682, 14.156435], [2.161049, 1.247682, 8.742916], [-0.0, 2.495365, 16.259577], [0.0, 0.0, 7.000001], [0.0, 0.0, 18.002493]]}}, "alignment": "type I, with both carriers lowest in GeBi₂Te₄", "barriers_from_first_into_second_eV": {"electron": -0.031, "hole": -1.894}, "stack": {"principal_strains": [[0.012, 0.012], [-0.0116, -0.0116]], "spacing_A": 3.492, "rigid_binding_meV_per_A2": 12.98, "rise_of_second_sheet_by_the_dipole_eV": -0.176, "before_relaxing": {"symbols": ["S", "Sn", "S", "S", "Sn", "S", "S", "Sn", "S", "S", "Sn", "S", "Ge", "Te", "Te", "Bi", "Bi", "Te", "Te", "Ge", "Te", "Te", "Bi", "Bi", "Te", "Te", "Ge", "Te", "Te", "Bi", "Bi", "Te", "Te"], "cell": [[7.399586, 0.0, 0.0], [-3.699794, 6.40823, 0.0], [0.0, 0.0, 31.427834]], "positions": [[0.0, 2.136076, 7.0], [0.0, 0.0, 8.466671], [1.849897, 1.068038, 9.933342], [-1.849897, 5.340191, 7.0], [-1.849897, 3.204115, 8.466671], [0.0, 4.272153, 9.933342], [3.699793, 2.136076, 7.0], [3.699793, 0.0, 8.466671], [5.54969, 1.068038, 9.933342], [1.849896, 5.340191, 7.0], [1.849896, 3.204115, 8.466671], [3.699793, 4.272153, 9.933342], [4.009793, 2.306077, 18.926588], [2.776529, 0.17, 20.581777], [1.543265, 2.306077, 17.2714], [1.543265, 2.306077, 22.684919], [2.776529, 0.17, 15.168258], [4.009793, 2.306077, 24.427834], [4.009793, 2.306077, 13.425342], [0.31, 4.442153, 18.926588], [-0.923264, 2.306076, 20.581777], [-2.156528, 4.442153, 17.2714], [-2.156528, 4.442153, 22.684919], [-0.923264, 2.306076, 15.168258], [0.31, 4.442153, 24.427834], [0.31, 4.442153, 13.425342], [0.31, 0.17, 18.926588], [2.776528, 4.442153, 20.581777], [5.243058, 0.17, 17.2714], [5.243058, 0.17, 22.684919], [2.776528, 4.442153, 15.168258], [0.31, 0.17, 24.427834], [0.31, 0.17, 13.425342]]}, "relaxed": {"symbols": ["S", "Sn", "S", "S", "Sn", "S", "S", "Sn", "S", "S", "Sn", "S", "Ge", "Te", "Te", "Bi", "Bi", "Te", "Te", "Ge", "Te", "Te", "Bi", "Bi", "Te", "Te", "Ge", "Te", "Te", "Bi", "Bi", "Te", "Te"], "cell": [[7.399586, 0.0, 0.0], [-3.699794, 6.40823, 0.0], [0.0, 0.0, 31.475302]], "positions": [[0.000794, 2.130054, 7.003828], [0.000293, 0.000249, 8.46319], [1.858985, 1.073502, 9.914725], [-1.854762, 5.344385, 7.003569], [5.54704, 3.202639, 8.450319], [-0.009064, 4.267683, 9.889099], [3.703642, 2.13841, 7.0], [3.700149, 0.002255, 8.450047], [5.5493, 1.06533, 9.916627], [1.849911, 5.339927, 7.003478], [1.851914, 3.203519, 8.450592], [3.697536, 4.273149, 9.916934], [4.016257, 2.314269, 18.940488], [2.776308, 0.169919, 20.594774], [1.542269, 2.306374, 17.285718], [1.544542, 2.304373, 22.711696], [2.774356, 0.175956, 15.165819], [4.009193, 2.305842, 24.474142], [4.005682, 2.306759, 13.388612], [0.311011, 4.433324, 18.936861], [-0.923046, 2.305534, 20.593467], [-2.15144, 4.441503, 17.287555], [-2.155821, 4.444217, 22.710629], [-0.925279, 2.30019, 15.167578], [0.31031, 4.442886, 24.475203], [0.319715, 4.447487, 13.424789], [0.301029, 0.167124, 18.939785], [2.777074, 4.442708, 20.595584], [5.240399, 0.171083, 17.28354], [5.240721, 0.169269, 22.711755], [2.781433, 4.442877, 15.167712], [0.309925, 0.169945, 24.475302], [0.306728, 0.166014, 13.389714]]}}, "notes_on_the_results": {"warnings": ["One barrier is too near zero for this method to settle the type of alignment."]}, "run_times": ["HSE06 bands of a free sheet in our DFT code, on 12×12 k-points (7 atoms): 44 s on 16 vCPUs (Intel Xeon).", "HSE06 bands of a free sheet with spin–orbit coupling in our DFT code, on 12×12 k-points (7 atoms): 2,138 s on 16 vCPUs (Intel Xeon).", "r²SCAN bands of a free sheet with spin–orbit coupling in our DFT code, on 24×24 k-points (7 atoms): 29 s on 16 vCPUs (Intel Xeon).", "single point in r²SCAN+rVV10, in our DFT code, 3 runs (12 to 33 atoms): 8 to 33 s each on 8 vCPUs (AMD EPYC, Intel Xeon)."]}